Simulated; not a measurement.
{"step": "Ge–Cl + H₂O → Ge–OH + HCl", "site": "a dangling bond on Ge, backed by two Si and one Ge", "place": "1.4 Å into the Si₀.₅Ge₀.₅ from interface 1, relaxed Si₀.₅Ge₀.₅(001) under SiO₂", "stack": "SiO₂ on relaxed Si₀.₅Ge₀.₅(001)", "series": ["water at one passivated site (at H107, a dangling bond on Ge, backed by two Si and one Ge) in a stack of SiO₂ on relaxed Si₀.₅Ge₀.₅(001), by the passivant"], "model": "The clean cell has 212 atoms and is 11.1 × 11.1 Å in the plane. It repeats 18 Å of Si₀.₅Ge₀.₅ and 12 Å of amorphous SiO₂, with no vacuum. In the plane the Si₀.₅Ge₀.₅ has r²SCAN's lattice constant (a = 5.550 Å). The alloy is ordered, but its atoms that bond to the film's anions are all Si, and those that bear H are Ge. Its band edges are those of a 16-atom cell, which in r²SCAN lay within 0.06 eV (about 10% of the gap) of the mean of six random 64-atom ones. The film is one small, fully bonded network of about 2.2 g/cm³, which stands in for the glass. The channel's atoms with one, two and three bonds to O number 5, 2 and 1 at interface 1, and 4, 3 and 2 at interface 2. The cell is one of 48 networks that were annealed by switching bonds under a model of springs, with four H atoms on chosen sorts of site. The learned potential PET-MAD relaxed the lowest, and r²SCAN chose among eight for a low energy, a clean gap, a small field in the channel and a usual density. The cell was aged until 47 anneals and pushes with PET-MAD proposed nothing that r²SCAN put 0.01 eV lower. r²SCAN then relaxed its atoms and its period. A real interface has many local structures, and this is only one.", "method": "Plane-wave PAW DFT in our DFT code, with waves that fade out about a cutoff of 510 eV and end at 561, the one k-point (¼, ¼, ¼) and 0.01 eV of Gaussian smearing. A model of springs sketched routes for this step, with its possible partners and the sides from which they meet. A learned potential followed those, and proposed 3 routes. The meta-GGA r²SCAN took a single point at each one's top, and relaxed the ends of each, with all atoms free in a fixed lattice. It ran a climbing-image nudged elastic band of five inner images on 2 of them, and the one with about the lowest top is given, with a preference for the named bonds and for low ends. The screened hybrid HSE06 then relaxed that route's ends and band again. The values in the double range-separated hybrid HISS are single points on HSE06's structures. The values in r²SCAN+rVV10 and the GGA RPBE are single points on r²SCAN's structures. The periodic images of each stage's fitted dipole are removed by this study's own model of layered dielectrics. Every functional's start, top and end were solved with a search for lower electronic states. This is one step at one site of one model, and another mechanism can be lower. The energies have no vibrations, tunnelling or temperature.", "known_errors": "Against 10 measured activation energies of H₂'s reaction with dangling bonds and of the H's loss, with zero-point terms, HSE06 was 0.35 eV off on average (16% of their size). That missed our marks, but beat predicting no change between like cases. The others' mean misses were: HISS 0.36 eV (17%), r²SCAN 0.39 eV (18%). At the Si and Ge of a channel, its barriers counted from H₂ in the gas were on average 0.33 eV too low (21%), and its energies to free an H atom 0.48 eV too high (18%). Some of the measured barriers count from H₂ dissolved in the oxide, which could move that first error by 0.1 eV (6%) either way. Those are all in Si, SiGe, SiC or SiO₂, and no other material's, passivant's or step's energy was checked. In 162 cases drawn at random, a wider search from another seed found a top over 0.1 eV lower in r²SCAN for 11, by up to 1.05 eV (65% of its barrier). In 124 cases, VASP's r²SCAN barrier on the same structures differed by 0.01 eV on average (0.9%). A site alone was relaxed once from the clean stack's structure, with no search for lower forms. ", "notes": ["In HSE06 the path from the end has to climb at least 0.46 eV out of a well past the top, which is more than its barrier. So no rate is given that way.", "In HSE06 the path passes a well of at least 0.46 eV, so it is more than one step, and only one of its tops was climbed.", "In r²SCAN the program warned that an end may lie above its minimum, which would make the barrier from it too low.", "In r²SCAN the path from the end has to climb at least 0.55 eV out of a well past the top, which is more than its barrier. So no rate is given that way.", "In r²SCAN the path passes a well of at least 0.55 eV, so it is more than one step, and only one of its tops was climbed."], "conventions": "The reaction energy is the end's less the start's. Each is this route's own local minimum, with the reactants or the products side by side, and their lowest form can lie well under it. Atoms keep their numbers in the clean stack, but for added ones and the site's own H, which follow those, and z runs across the layers. Each near atom is given in one periodic image, so a bond may cross the cell's edge. An IAO charge is an atom's charge in our DFT code's intrinsic atomic orbitals.", "bonds_in_HSE06": {"broken": ["Ge100–Cl213", "O214–H216"], "formed": ["Ge100–O214", "Cl213–H216"]}, "barrier_eV": {"HSE06": 0.85, "HISS": 0.86, "r²SCAN": 0.85, "r²SCAN+rVV10": 0.85, "RPBE": 0.87}, "reverse_barrier_eV": {"HSE06": 0.09, "HISS": 0.07, "r²SCAN": 0.08, "r²SCAN+rVV10": 0.08, "RPBE": 0.09}, "reaction_energy_eV": {"HSE06": 0.76, "HISS": 0.8, "r²SCAN": 0.77, "r²SCAN+rVV10": 0.77, "RPBE": 0.79}, "eV over the neutral passivated site alone and H₂O in the gas": {"start": {"HSE06": 0.31, "HISS": 0.22, "r²SCAN": 0.04, "r²SCAN+rVV10": -0.18, "RPBE": 0.81}, "top": {"HSE06": 1.16, "HISS": 1.08, "r²SCAN": 0.89, "r²SCAN+rVV10": 0.67, "RPBE": 1.68}, "end": {"HSE06": 1.07, "HISS": 1.01, "r²SCAN": 0.81, "r²SCAN+rVV10": 0.59, "RPBE": 1.59}}, "agreement_of_the_functionals": {"spread_of_the_barrier": "0.02 eV, or 2% of HSE06's barrier", "all_give_the_reaction_energy_one_sign": true}, "paths": {"HSE06": {"distance_along_it_angstrom": [0.0, 2.31, 4.28, 6.48, 8.04, 10.13, 10.92], "uncorrected_energy_eV": [0.0, 0.43, 0.57, 0.11, 0.24, 0.84, 0.75], "lengths_angstrom": {"Ge100–Cl213": [2.2, 2.3, 3.15, 3.57, 3.59, 3.43, 3.36], "Ge100–O214": [4.58, 3.53, 2.33, 2.03, 1.88, 1.81, 1.81], "Cl213–H216": [3.43, 3.4, 3.39, 2.57, 1.5, 1.28, 1.34], "O214–H216": [0.96, 0.96, 0.97, 0.97, 1.24, 3.62, 4.11]}}, "r²SCAN": {"distance_along_it_angstrom": [0.0, 1.07, 3.55, 6.07, 7.79, 9.97, 10.69], "uncorrected_energy_eV": [0.0, 0.07, 0.69, 0.18, 0.14, 0.84, 0.76], "lengths_angstrom": {"Ge100–Cl213": [2.21, 2.21, 2.57, 3.57, 3.61, 3.46, 3.4], "Ge100–O214": [4.58, 4.33, 2.88, 2.07, 1.92, 1.81, 1.82], "Cl213–H216": [3.42, 3.26, 3.44, 2.78, 1.61, 1.29, 1.34], "O214–H216": [0.96, 0.96, 0.96, 0.98, 1.13, 3.61, 4.08]}}}, "hydrogen's_vibrations_in_r²SCAN": {"moving_atoms_with_all_others_held": ["H216"], "harmonic_modes_per_cm": {"start": [422, 1220, 3627], "top": ["386i", 497, 2794], "end": [608, 853, 2046]}, "zero_point_energy_to_add_eV": {"barrier": {"H": -0.123, "D": -0.087}, "reverse_barrier": {"H": -0.013, "D": -0.009}, "reaction_energy": {"H": -0.109, "D": -0.077}}}, "rates": {"about": "Estimates as (kT/h) exp(−barrier/kT), with any zero-point term above, and with no entropy or tunnelling. They are for atoms that already lie as at that end, so the supply of a reactant isn't in them. A barrier under 0.15 eV has none, nor has a path with no top between its ends, or an end that is held or that lies over a dip. The isotope ratio is from the harmonic partition functions of the modes above. An error of 0.1 eV is a factor of 18 at 125 °C, and of 6 at 400 °C.", "forward at 125 °C": {"log10_per_second": {"HSE06": 3.7, "HISS": 3.6, "r²SCAN": 3.7, "r²SCAN+rVV10": 3.7, "RPBE": 3.5}, "spread_in_decades": 0.2, "rate_over_that_with_D_for_every_moving_H": 3.0}, "forward at 400 °C": {"log10_per_second": {"HSE06": 7.7, "HISS": 7.6, "r²SCAN": 7.7, "r²SCAN+rVV10": 7.7, "RPBE": 7.6}, "spread_in_decades": 0.1, "rate_over_that_with_D_for_every_moving_H": 2.1}}, "electrons_in_HSE06": {"gap of Si₀.₅Ge₀.₅, eV": 0.93, "start": {"iao_charges": {"Cl213": -0.28, "O214": -0.78, "H215": 0.36, "H216": 0.37, "Ge100": 0.19}, "localised orbitals over the valence edge of Si₀.₅Ge₀.₅": [{"eV": -3.38, "spin": "both", "filling": 1.0, "largest_shares": {"O214": 0.41}}]}, "top": {"iao_charges": {"Cl213": -0.16, "O214": -0.77, "H215": 0.37, "H216": 0.22, "Ge100": 0.39}}, "end": {"iao_charges": {"Cl213": -0.25, "O214": -0.76, "H215": 0.37, "H216": 0.24, "Ge100": 0.38}}}, "ends_in_HSE06": {"start": [{"atom": "Cl213", "bonds_angstrom": {"Ge100": 2.202}}, {"atom": "O214", "bonds_angstrom": {"H216": 0.961, "H215": 0.961}, "bond_angles_degrees": [103.4]}, {"atom": "H215", "bonds_angstrom": {"O214": 0.961}}, {"atom": "H216", "bonds_angstrom": {"O214": 0.961}}, {"atom": "Ge100", "bonds_angstrom": {"Cl213": 2.202, "Si92": 2.358, "Si97": 2.441, "Ge93": 2.454}, "bond_angles_degrees": [90.6, 101.9, 106.3, 109.8, 121.2, 123.8]}], "end": [{"atom": "Cl213", "bonds_angstrom": {"H216": 1.335}}, {"atom": "O214", "bonds_angstrom": {"H215": 0.967, "Ge100": 1.814}, "bond_angles_degrees": [116.3]}, {"atom": "H215", "bonds_angstrom": {"O214": 0.967}}, {"atom": "H216", "bonds_angstrom": {"Cl213": 1.335}}, {"atom": "Ge100", "bonds_angstrom": {"O214": 1.814, "Si92": 2.384, "Si97": 2.423, "Ge93": 2.482}, "bond_angles_degrees": [88.5, 105.6, 111.1, 111.4, 115.1, 120.9]}]}, "near_atoms_in_HSE06_angstrom": {"start": {"H216": [-2.79, 2.99, 1.14], "Cl213": [0.46, 2.54, 0.15], "O189": [0.23, -1.68, -0.09], "O182": [-2.06, 0.74, 0.23], "Si133": [-0.63, -2.16, 1.2], "O188": [-0.05, -1.57, 2.57], "Si98": [1.18, -2.49, -1.18], "O158": [-2.16, -1.69, 1.09], "Si113": [-2.72, -0.19, 1.38], "Si92": [-0.51, 1.75, -2.84], "O185": [1.03, 0.76, 2.75], "H215": [-1.32, 2.77, 1.4], "Ge95": [2.47, -0.87, -2.43], "O214": [-2.14, 2.98, 1.85], "O190": [-2.33, 0.24, 2.87], "O201": [3.45, 1.73, 0.04], "Ge100": [0.58, 3.56, -1.79], "O156": [2.3, 3.0, 2.18], "Si124": [1.42, 2.23, 3.31], "Si123": [3.65, 2.39, 1.52], "O203": [0.09, 2.99, 3.77], "Si104": [-3.94, 2.69, -1.52], "O183": [1.27, -5.3, 0.32], "O154": [-4.26, 3.18, 0.03], "Si117": [-0.14, -5.24, 1.11], "O165": [0.05, 5.22, 2.55], "O195": [-1.27, 5.27, 0.11], "Si97": [-1.09, 5.32, -1.54], "Ge93": [2.69, 4.53, -2.59], "Si132": [-0.52, 4.49, 3.87], "O198": [-2.12, 4.74, 3.88], "O196": [-4.27, 3.2, 3.61], "Si141": [-5.14, 4.33, 0.8], "Si127": [-3.67, 4.68, 3.4], "O178": [-4.17, 5.06, 1.88]}, "top, those over 0.1 Å from the start": {"H216": [0.0, 0.0, 0.0], "Cl213": [1.06, 0.72, 0.03], "O189": [-0.01, -1.97, -0.14], "Si133": [-0.72, -2.28, 1.29], "O188": [-0.04, -1.45, 2.48], "O158": [-2.24, -1.71, 1.23], "Si92": [-0.48, 1.84, -2.66], "O185": [1.17, 0.7, 3.08], "H215": [1.02, 3.26, 0.75], "O214": [0.27, 3.6, 0.25], "O190": [-2.38, 0.4, 2.88], "O201": [3.57, 1.8, -0.06], "Ge100": [0.49, 3.71, -1.54], "O156": [2.19, 2.84, 1.99], "O183": [1.21, -5.08, 0.28], "O165": [0.17, 5.12, 2.49], "O195": [-1.41, 5.57, 0.07], "Si97": [-1.18, 5.47, -1.56], "O198": [-2.06, 4.57, 3.61]}, "end, those over 0.1 Å from the start": {"H216": [0.45, -0.49, -0.05], "Cl213": [0.94, 0.75, -0.04], "O189": [0.12, -1.92, -0.09], "Si133": [-0.7, -2.28, 1.3], "Si92": [-0.48, 1.84, -2.66], "O185": [1.12, 0.68, 3.03], "H215": [1.06, 3.29, 0.75], "O214": [0.3, 3.61, 0.25], "O190": [-2.36, 0.37, 2.88], "O201": [3.61, 1.83, -0.07], "Ge100": [0.5, 3.72, -1.55], "O156": [2.19, 2.83, 1.98], "O183": [1.2, -5.09, 0.24], "O165": [0.17, 5.13, 2.48], "O195": [-1.43, 5.51, 0.06], "Si97": [-1.19, 5.45, -1.58], "Si132": [-0.45, 4.47, 3.79], "O198": [-2.05, 4.59, 3.61]}}, "other_routes_in_r²SCAN": ["Its top lies 0.12 eV under the given one's, and in it O214–H216 doesn't change as named, Si103–Cl213 also forms and Cl213–H216 doesn't change as named."], "run_times": ["r²SCAN relaxation in our DFT code (212 atoms): 49 s on 16 vCPUs (AMD EPYC).", "r²SCAN single point with a search for lower states in our DFT code (212 atoms): 142 s on 16 vCPUs (AMD EPYC).", "sketches of the reaction's routes from a model of springs: 3 s on 2 vCPUs (Intel Xeon).", "searches for saddles and their ends with a learned potential, and not DFT (215 atoms): 68 s on one shared H100.", "r²SCAN single point in our DFT code, 3 runs (215 atoms): 41 to 72 s each on 16 vCPUs (AMD EPYC, Intel Xeon).", "r²SCAN relaxation of a reaction's end in our DFT code, 6 runs (215 atoms): 185 to 364 s each on 16 vCPUs (AMD EPYC, AMD EPYC 9755, Intel Xeon).", "r²SCAN elastic band in our DFT code, 2 runs (215 atoms): 56 to 77 s each on one H100.", "r²SCAN single point with a search for lower states in our DFT code, 4 runs (212 to 215 atoms): 11 to 12 s each on one H100.", "r²SCAN relaxation of a reaction's end in our DFT code (212 atoms): 13 s on one H100.", "HSE06 relaxation in our DFT code (212 atoms): 384 s on 16 vCPUs (AMD EPYC).", "HSE06 single point with a search for lower states in our DFT code, 5 runs (212 to 215 atoms): 34 to 36 s each on one H100.", "HSE06 relaxation of a reaction's end in our DFT code, 3 runs (212 to 215 atoms): 17 to 18 s each on one H100.", "HSE06 elastic band in our DFT code (215 atoms): 119 s on one H100.", "HISS single point with a search for lower states in our DFT code, 4 runs (212 to 215 atoms): 48 to 50 s each on one H100.", "HISS single point with a search for lower states in our DFT code (212 atoms): 56 s on one H200.", "RPBE single point with a search for lower states in our DFT code, 4 runs (212 to 215 atoms): 10 to 11 s each on one H100.", "RPBE single point with a search for lower states in our DFT code (212 atoms): 116 s on 16 vCPUs (Intel Xeon).", "r²SCAN+rVV10 single point with a search for lower states in our DFT code, 4 runs (212 to 215 atoms): 11 to 12 s each on one H100.", "r²SCAN+rVV10 single point with a search for lower states in our DFT code (212 atoms): 106 s on 16 vCPUs (AMD EPYC).", "r²SCAN displacements of hydrogen in our DFT code, 3 runs (215 atoms): 275 to 319 s each on 16 vCPUs (AMD EPYC 9755, Intel Xeon 6975P-C)."]}